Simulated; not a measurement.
{"formula": "SrBiSe2F", "space_group": "P4/nmm", "property": "Bader charges", "method": {"name": "r²SCAN+rVV10, with Bader's analysis of the density", "program": "our DFT code", "known_error": "In our tests on over 100 crystals, our DFT code's and VASP's mean charges of an element differed by 0.01 e in the median, and by about 0.3 e at most, in perchlorates, where our DFT code's match a calculation with all the electrons."}, "notes": ["Sites are numbered by element in the order of the structure's list, and are given only where an element's atoms differ by 0.05 e or more.", "A Bader charge is not an oxidation state: in a salt it's usually smaller, and in an alloy it also counts how the atoms share the space.", "Our own script averages the atoms' charges, and gives any maximum of the density on a bond between two like atoms of a non-metal or metalloid to those atoms.", "The values leave out spin–orbit coupling.", "The remaining notes are on the crystal's structure and ground state.", "The ground state's two gaps alone don't show whether spin–orbit coupling has inverted the bands.", "Without spin–orbit coupling, the gap in r²SCAN+rVV10 of a compound of Pb, Bi or Po can be far wider than the real one, as it is in PbTe and Bi₂Te₃.", "With spin–orbit coupling a gap in r²SCAN+rVV10 is usually too narrow, unless the bands are inverted, so it needn't be nearer the real one than the gap without."], "values": {"mean_charges_e": {"Sr": 1.63, "Bi": 1.13, "Se": -0.95, "F": -0.86}, "charges_of_unlike_sites_e": {"Se1": -0.84, "Se2": -1.06}, "mean_basin_volumes_Å3": {"Sr": 17.5, "Bi": 24.6, "Se": 34.2, "F": 13.8}}, "structure": {"origin_choice": 2, "cell": {"a": 4.143, "c": 14.498}, "sites": [["Sr", "2c", 0.25, 0.25, 0.0959], ["Bi", "2c", 0.25, 0.25, 0.6334], ["Se", "2c", 0.25, 0.25, 0.396], ["Se", "2c", 0.25, 0.25, 0.8141], ["F", "2a", 0.75, 0.25, 0]], "relaxed_in": "r²SCAN+rVV10", "starting_structure": "a calculated one, made by putting other elements into a structure from the Materials Project or the Crystallography Open Database and relaxing it with the learned potential PET-OMat"}, "ground_state": {"method": "r²SCAN+rVV10", "program": "our DFT code", "energy_above_hull_meV_per_atom": 7, "magnetic_order": "none"}, "run_times": {"this_property": ["Our DFT code, r²SCAN+rVV10 single point with Bader charges (10 atoms, 243 k-points): 19 s on 4 vCPUs (AMD EPYC)."]}}